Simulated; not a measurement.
{"formula": "Sc2Zr", "space_group": "R32", "property": "optical response and colour of a metal", "method": {"name": "r²SCAN", "program": "dft", "known_error": "In our tests on 21 metals, its reflectance near 633 nm missed the measured one by 4 percentage points in the median, but by 19 to 28 in copper, TiN and AuAl₂, and in an earlier test by 38 in VN."}, "notes": ["The spectrum is that of independent particles, without local fields or spin–orbit coupling. The free electrons' damping isn't calculated, but taken as 0.1 eV. The transitions between bands are smeared by 0.1 eV, and their lifetimes, which would smooth peaks and dips, are left out.", "A reflectance is a flat surface's at normal incidence, and the colour is that of its mirror reflection in daylight. They and ε are means over polarisations. The film is free-standing and has that mean ε, and the sunlight is AM1.5G. The sphere is far smaller than the wavelength, and a value for a range is a mean over photon energy.", "These are the figures of the magnetic order that is given, and can change much with that order. The plasma energy and colour can be far off if the moments are false.", "The lowest plasmon is taken as the first energy at which ε₁ rises through zero with an ε₂ under 2, or under 5 if that zero is sharp. The strongest peak of energy loss can lie far higher. Over 8 eV ε₁ often grazes zero, so the plasmon can be many eV wide, and another zero could have counted. Its energy hasn't been tested against measurement."], "caution": "The crystal's structure or ground state is in some doubt; see the notes after the results.", "values": {"unscreened_plasma_energy_of_free_electrons_eV": 2.35, "least_unscreened_plasma_energy_over_polarisations_eV": 2.22, "polarisation_of_plasmon_and_onset": "along c", "lowest_plasmon_eV": 8.04, "interband_onset_eV": null, "reflectance_percent": {"450 nm": 59, "550 nm": 55, "633 nm": 57, "650 nm": 56}, "permittivity_at_633_nm": {"ε1": 0.07, "ε2": 25}, "interband_ε2": {"0.5 eV": 53, "0.75 eV": 42, "1 eV": 25, "1.25 eV": 24, "1.5 eV": 23, "2 eV": 24, "3 eV": 13, "5 eV": 5.0}, "colour_CIELAB": {"L*": 79, "a*": 3, "b*": -2, "C*": 4}, "sunlight_absorbed_by_an_opaque_piece_percent": 43, "daylight_through_a_10_nm_film_percent": 21, "width_of_hyperbolic_range_eV": 0.0, "absorption_of_a_small_sphere_in_water_um2_per_um3": {"400 to 700 nm": 15, "700 to 1350 nm": 5.3}, "mean_interband_ε2_from_800_to_2500_nm": 32}, "structure": {"cell": {"a": 5.693, "c": 15.522}, "sites": [["Sc", "3a", 0, 0, 0], ["Sc", "9e", 0.6715, 0, 0.5], ["Zr", "6c", 0, 0, 0.3312]], "relaxed_in": "r²SCAN", "starting_structure": "a calculated one from the Alexandria database"}, "ground_state": {"method": "r²SCAN", "program": "dft", "energy_above_hull_meV_per_atom": 20, "magnetic_order": "ferrimagnetic"}, "notes_on_the_results": {"notes": ["The free electrons' plasma energy is 2.35 eV (2.2 across c and 2.6 along c). The plasmon is given for light polarised along c, where the crystal conducts best. That polarisation's ε₁ first rises through zero at 1.29 eV, but with an ε₂ of 25 that is too damped to count as a plasmon. The lowest zero that is sharp, or has little loss, is the plasmon at 8.04 eV. By axis, the lowest plasmons are: 6.21 eV (a zero at 0.88 eV is too damped) across c and none under 8 eV (a zero at 1.29 eV is too damped) along c.", "Up to 8 eV, the mean ε₂ of the transitions between bands has a local peak of 6.0 at 7.1 eV. For light polarised along c, the ε₂ of the transitions between bands is already over 1 at 0.3 eV, the lowest energy that is looked at, so no onset is given. A clear window, in which it stays under 1 just above the plasmon, is looked for only where the plasmon lies under 5 eV.", "At 633 nm, by axis, ε is 1.8 + 25i across c and −3.4 + 25i along c. Depending on the polarisation, it reflects 56% across c and 60% along c, a contrast of 4 points.", "The absorption of a small sphere of it in water has no strong, clear peak between 0.5 and 5 eV, but rises to 105 μm² per μm³ by 5 eV. The sphere's plasmon needs ε₁ near −3.5 and a small ε₂.", "From 6.22 eV to 6.65 eV, ε₁ is negative for one polarisation and positive for another, and that is the widest of several such stretches. But to count as hyperbolic it has to be larger in size than ε₂ in both, and no such range is 0.05 eV wide. Within that stretch it comes nearest at 6.34 eV, where ε is 0.46 + 2.4i across c and −0.48 + 2.5i along c.", "The remaining notes are on the crystal's structure and ground state.", "Another structure of this formula, one from the Materials Project in space group C2/m, lies 15 meV per atom below the crystal.", "DFT often gives a metal weak moments that the real one lacks, so this one's may not be real."]}, "run_times": {"this_property": ["r²SCAN single point with independent-particle optics (6 atoms, 9×9×9 k-mesh, 106 bands, k·p interpolation between the k-points, spin-polarised): 4.5 min on 4 vCPUs (Intel Xeon)."]}}